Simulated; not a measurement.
{"formula": "NbS2", "space_group": "R3m", "property": "effective masses", "method": {"name": "r²SCAN+rVV10 without spin–orbit coupling or phonons, as the bare bands' conductivity masses, averaged over each edge's carriers at 300 K", "program": "The DFT code and BoltzTraP2 26.3.1", "known_error": "We have no test on magnets, whose masses depend strongly on the functional."}, "notes": ["A carrier's mass is the harmonic mean over directions.", "The distance to the next band is the least at one k-point, among the states within 0.1 eV of the edge.", "The masses are averaged over magnetic domains.", "The moments are held in their order, which a real crystal may have lost at 300 K. Another order, even of nearly the same energy, can halve or double a heavy mass.", "The magnetic cell is 4 times as large as the crystal's primitive cell. That folds the bands, so the next band can be the same one, brought from another wavevector.", "The remaining notes are on the crystal's structure and ground state.", "r²SCAN+rVV10 can choose the wrong magnetic order, or give one to a crystal that really has none."], "caution": "Some of these results are doubtful; see the notes after them.", "values": {"electron_mass_mₑ": 2.4, "electron_masses_by_direction_mₑ": {"in the ab plane": 1.7, "along c": 9.0}, "electron_density_of_states_mass_mₑ": 3.9, "effective_density_of_conduction_states_at_300_K_per_cm3": 1.9e+20, "distance_to_the_next_conduction_band_of_its_spin_eV": 0.1, "hole_mass_mₑ": 2.5, "hole_masses_by_direction_mₑ": {"in the ab plane": 1.9, "along c": 6.6}, "hole_density_of_states_mass_mₑ": 2.5, "effective_density_of_valence_states_at_300_K_per_cm3": 9.7e+19, "distance_to_the_next_valence_band_of_its_spin_eV": 0.29}, "structure": {"cell": {"a": 3.34, "c": 18.385}, "sites": [["Nb", "3a", 0, 0, 0], ["S", "3a", 0, 0, 0.2487], ["S", "3a", 0, 0, 0.4183]], "relaxed_in": "r²SCAN+rVV10", "starting_structure": "a calculated one from the Alexandria database"}, "ground_state": {"method": "r²SCAN+rVV10", "program": "dft", "energy_above_hull_meV_per_atom": 0, "magnetic_order": "antiferromagnetic"}, "notes_on_the_results": {"notes": ["The gap of these bands, 0.12 eV, is well under HSE06's, 0.53, but HSE06 can overstate the gaps of such compounds, so either may be the nearer.", "The real crystal may be a metal, without these band edges.", "A check of the slopes at some points suggests that the interpolation makes the electrons about 8% too light.", "The remaining notes are on the crystal's structure and ground state.", "The crystal's relaxation began in space group Fmm2 with 3 atoms in the primitive cell, and didn't keep that symmetry, though it ended within 0.03 Å of some that it had lacked.", "Calculated moments can open a gap as narrow as this crystal's in one that is really a metal, as r²SCAN's do in TaSe₂, though a real gap may also be wider."]}, "run_times": {"this_property": ["r²SCAN+rVV10 single point with band energies, 6 runs (12 atoms, 960 k-points, spin-polarised): from 96 s (bands at 1 k-point) to 2.6 min (bands at 320 k-points) on 16 vCPUs (AMD EPYC), summing to 12 min.", "BoltzTraP2, band interpolation and Boltzmann transport (12 atoms, 10 bands, 634 irreducible k-points): 11 s on 4 vCPUs (Intel Xeon).", "Together these used 3.2 vCPU-hours."]}}